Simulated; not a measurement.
{"formula": "PbAs2O6", "space_group": "P-31m", "property": "Seebeck coefficient against doping and temperature", "of": {"carriers": "holes"}, "method": {"name": "Boltzmann equation at a constant relaxation time, on r²SCAN's bands with spin–orbit coupling", "program": "The DFT code and BoltzTraP2 26.3.1", "known_error": "In our only tests with gaps over 1 eV in r²SCAN, on three oxides and TiCoSb, whose gaps reach 2.2 eV, it fell short of all 14 measured coefficients, typically by a third."}, "notes": ["BoltzTraP2 interpolated the bands from 180 k-points that symmetry leaves distinct, and misses further points near the edges by about 1 meV.", "Each mass is that of one parabolic band with as many holes and the same conductivity or Seebeck coefficient.", "The values without an axis are for grains of all orientations side by side.", "While one sign of carrier conducts, the coefficient depends on how the relaxation time changes with energy, and not on its length. The second set of values has scattering in proportion to the density of states, which in doped crystals missed measurements by more, nearly always falling short, and sometimes had the wrong sign.", "Doping only moves the Fermi level in the static crystal's bands, which is crude at 10²¹ per cm³. Phonon drag and polarons are left out, and whether the crystal can be so doped or so heated isn't calculated.", "The remaining notes are on the crystal's structure and ground state.", "The gap in r²SCAN is typically 20 to 30% too narrow, by our tests.", "With spin–orbit coupling a gap in r²SCAN is usually too narrow, so it needn't be nearer the real one than the gap without."], "caution": "Some of these results are doubtful; see the notes after them.", "values": {"net_doping_per_cm3": [1e+18, 1e+19, 1e+20, 1e+21], "seebeck_coefficient_microvolt_per_K": {"300 K": [503, 307, 132, 43], "600 K": [601, 404, 216, 92], "900 K": [670, 472, 281, 133]}, "seebeck_coefficient_with_scattering_by_density_of_states_microvolt_per_K": {"300 K": [449, 255, 90, 4], "600 K": [539, 342, 156, 20], "900 K": [593, 395, 203, 48]}, "seebeck_coefficient_by_axis_microvolt_per_K": {"a": {"300 K": [503, 308, 132, 43], "600 K": [601, 404, 216, 91], "900 K": [670, 472, 280, 131]}, "c": {"300 K": [503, 307, 132, 43], "600 K": [601, 404, 216, 93], "900 K": [670, 472, 281, 134]}}, "conductivity_over_relaxation_time_1e18_per_ohm_m_s": {"300 K": [0.044, 0.44, 4.2, 33], "600 K": [0.04, 0.4, 3.9, 32], "900 K": [0.037, 0.37, 3.6, 31]}, "conductivity_over_relaxation_time_by_axis_1e18_per_ohm_m_s": {"a": {"300 K": [0.029, 0.29, 2.8, 23], "600 K": [0.027, 0.27, 2.6, 22], "900 K": [0.025, 0.25, 2.4, 21]}, "c": {"300 K": [0.073, 0.72, 6.9, 55], "600 K": [0.067, 0.67, 6.5, 53], "900 K": [0.061, 0.61, 5.9, 51]}}, "fermi_level_below_the_valence_band_top_eV": {"300 K": [-0.09, -0.02, 0.06, 0.28], "600 K": [-0.23, -0.11, 0.03, 0.26], "900 K": [-0.4, -0.22, -0.03, 0.23]}, "conductivity_mass_in_electron_masses": {"300 K": [0.64, 0.65, 0.67, 0.84], "600 K": [0.7, 0.7, 0.72, 0.87], "900 K": [0.77, 0.77, 0.79, 0.92]}, "seebeck_mass_in_electron_masses": {"300 K": [1.1, 1.1, 1.1, 1.5], "600 K": [1.2, 1.2, 1.2, 1.6], "900 K": [1.3, 1.3, 1.3, 1.7]}, "highest_power_factor_over_relaxation_time_1e10_W_per_m_K2_s": {"300 K": 7.3, "600 K": 27, "900 K": 54}, "doping_at_that_power_factor_per_cm3": {"300 K": 1e+20, "600 K": 1e+21, "900 K": 1e+21}, "seebeck_coefficient_at_that_power_factor_microvolt_per_K": {"300 K": 130, "600 K": 92, "900 K": 133}, "with_a_coefficient_of_at_least_100_microvolt_per_K": {"highest_power_factor_over_relaxation_time_1e10_W_per_m_K2_s": {"600 K": 25}, "doping_at_that_power_factor_per_cm3": {"600 K": 7e+20}, "seebeck_coefficient_at_that_power_factor_microvolt_per_K": {"600 K": 101}}, "gap_of_these_bands_eV": 2.86}, "structure": {"cell": {"a": 4.889, "c": 5.528}, "sites": [["Pb", "1a", 0, 0, 0], ["As", "2d", "1/3", "2/3", 0.5], ["O", "6k", 0.3841, 0, 0.3127]], "relaxed_in": "r²SCAN", "starting_structure": "a calculated one from the Materials Project"}, "ground_state": {"method": "r²SCAN", "program": "dft", "energy_above_hull_meV_per_atom": 0, "magnetic_order": "none"}, "notes_on_the_results": {"notes": ["The bands have a gap of 2.86 eV, against a gap of 3.03 eV without spin–orbit coupling.", "Within 0.3 eV of their top, the valence bands have maxima at a point near k = (0.33, 0.33, 0.18) (2 valleys). Here k is in the reciprocal axes of the conventional cell. Valleys with a barrier of under 15 meV between them count as one.", "The highest power factor is sought among the dopings of 10¹⁷ to 10²¹ per cm³ that give the coefficient the carriers' own sign, and leave the Fermi level within 0.5 eV of the gap. At 600 and 900 K it is still rising at one of those limits. At 600 K its coefficient is under 100 μV/K in size, so the carriers' own conduction of heat would leave a poor thermoelectric."]}, "run_times": {"this_property": ["r²SCAN+SOC single point with band energies, 3 runs (9 atoms, 81 k-points): from 8 s (bands at 37 k-points) to 18 s (bands at 128 k-points) on 16 vCPUs (Intel Xeon), summing to 36 s.", "BoltzTraP2, band interpolation and Boltzmann transport (9 atoms, 2 bands, 180 irreducible k-points): 5 s on 4 vCPUs (AMD EPYC).", "BoltzTraP2, band interpolation and search for valleys (9 atoms, 2 bands, 180 irreducible k-points): 3 s on 4 vCPUs (AMD EPYC).", "Together these used 10 vCPU-minutes."]}}